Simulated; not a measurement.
{"film": "organosilicate glass (SiCOH) with one methyl group to three Si", "guest": "K", "method": "Plane-wave PAW DFT in our DFT code, at Γ, in fixed periodic cells with one added atom of the guest. Many starts were proposed by a learned potential, and r²SCAN found every structure here, with a cutoff of 330 eV, coarse grids and a held total spin. Energies are single points at those structures, with a free spin and the program's search for lower electronic states, in r²SCAN, r²SCAN+rVV10 and PBEsol at 570 eV, and in HSE06 and DD-PBE0 at 510 eV. (The cutoffs are smooth, and the program's warnings quote their upper ends, 10% higher.) Another method may prefer another site, spin or path than r²SCAN's. DD-PBE0 is PBE0 with 1/ε∞ of exact exchange, here 0.48. A full shell with a wide gap was tested for a magnetic state only in r²SCAN. There is no spin–orbit coupling, and no thermal or zero-point term. A cell's highest filled and lowest empty Kohn–Sham levels are given where they lie at the guest, shifted for its images, which can put them outside the gap.", "cells": "The film is modelled by 5 periodic cells, with no surface, which were chosen from 12 for a low energy and a wide gap. Each was built from chosen groups, with no dangling bond, by Wooten, Winer and Weaire's bond switching on our own rough springs, at a chosen 1.72 g/cm³, so its chemistry is assumed, and a deposited film has more defects. The learned potential PET-MAD-S 1.6 then relaxed each, with or without a brief anneal, and kept whichever of 60 or more local disturbances lowered it, and r²SCAN+rVV10 relaxed it to zero stress. This record uses 3 of them.", "check_against_measurements": "We found no measured energy of solution or charge level to check these against. Ten ions' bonds in silica, two silicate glasses and As₂Se₃ were a mean of 3.7% from those in X-ray absorption, and mostly too long, which missed our mark of 3%. The measured ions have compensating charges nearby, which these lack, and six are in a glass of another composition.", "known_errors": "Cells scatter by a median 0.14 eV, and in 10 trials another seed's first search moved the stablest energy by a mean of 0.15 eV (each about 6% of a typical one), and at worst by 0.65 eV. In cells four times as large, 9 energies at charge +1 moved by a mean of 0.02 eV (about 1%), 16 at +2 by 0.10 eV (2%), and 10 at higher charges by 0.25 eV (5%), and at worst by 0.53 eV. About a tenth of charged sites have a potential that is centred away from the guest, and can be further off. VASP's r²SCAN, at the same structures, differed from 21 energies of solution by a mean of 0.04 eV (1.5%). A search twice as hard found a site over 0.1 eV lower for 16 of 81 charges, and ended that much higher for 3. Real films have rarer and deeper sites, and other defects, than a few small cells do, and their density may differ.", "film_alone": {"atoms_in_a_cell": {"Si": 30, "C": 10, "O": 55, "H": 30}, "density_g_per_cm3": 1.79, "r²SCAN_permittivity_at_Γ_as_a_median_of_three_cells": {"static": 3.27, "optical": 2.07}, "gap_at_Γ_eV": {"r²SCAN": 6.36, "r²SCAN+rVV10": 6.22, "PBEsol": 5.68, "HSE06": 7.25, "DD-PBE0": 10.12}}, "definitions": "An energy of solution is that of moving one atom from its own crystal (bcc K, relaxed in each semilocal method on a dense mesh), or from the vacuum, to the lowest site found in a cell. Any electrons go to or from the middle of that method's gap. A real contact sets another Fermi level, and each eV higher adds the charge × 1 eV, so a negative energy needn't mean that the metal dissolves. A charge is the whole cell's, and needn't be the guest's oxidation state. Its images are corrected by Kumagai and Oba's scheme. Charges from 0 to +1 were tried. A learned potential relaxed over 100 starts in a cell, in its voids and its bonds, and at each charge r²SCAN relaxed the lowest few and some others. The guest replaces no atom, so a slow reaction with the film could end lower. A charge has values only if r²SCAN leaves no loose electron, hole or spin in the film in at least half of the cells, though the film's own bonds may take up or give a pair of electrons. A level under 0 or over the gap lies in a band. Two of the film's atoms count as bonded up to 0.33 Å over their covalent radii's sum, unless both are Si, Ge, B or P and they share two or more N, O or C neighbours. A bond is listed as broken or made only if their distance also changes by over 0.5 Å, and a metal's contacts with metals, Si or Ge aren't listed.", "stablest_charge_at_mid-gap": {"r²SCAN": "+1", "r²SCAN+rVV10": "+1", "PBEsol": "+1", "HSE06": "+1", "DD-PBE0": "+1"}, "its_mean_energy_of_solution_eV": {"from_its_crystal": {"r²SCAN": -1.94, "r²SCAN+rVV10": -2.13, "PBEsol": -1.74}, "from_the_free_atom": {"r²SCAN": -2.79, "r²SCAN+rVV10": -3.05, "PBEsol": -2.67, "HSE06": -2.84, "DD-PBE0": -3.21}}, "references'_moments_μB": {"the_free_atom": 1.0}, "methods_agree_on": {"the_sign_from_its_crystal": true, "the_sign_from_the_free_atom": true}, "by_charge": {"+1": {"mean_from_its_crystal_eV": {"r²SCAN": -1.94, "r²SCAN+rVV10": -2.13, "PBEsol": -1.74}, "mean_from_the_free_atom_eV": {"r²SCAN": -2.79, "r²SCAN+rVV10": -3.05, "PBEsol": -2.67, "HSE06": -2.84, "DD-PBE0": -3.21}, "r²SCAN_lowest_sites": {"cell 1": {"from_its_crystal_eV": -1.99, "charge_correction_in_that_eV": 0.55, "film's_bonds_changed": "none", "neighbours_Å": "O 2.76, O 2.88, O 2.88, O 3.03", "guest's_Bader_charge_e": 0.93, "cell's_moment_μB": 0, "atoms_within_3.6_Å_of_the_guest_xyz": "O 2.03 -0.30 -1.85; O -1.61 -2.33 0.53; O 0.39 -1.92 2.11; O 0.80 2.90 0.32; H -2.86 -0.28 -1.36; H -1.82 -1.40 -2.28; H -1.53 2.10 2.26; Si 2.59 -1.78 -1.50; O 3.02 -1.73 0.06; O 1.34 -2.78 -1.69; O 1.90 2.26 -1.95; C -2.78 -1.30 -1.76; Si -0.98 -2.84 1.95"}, "cell 2": {"from_its_crystal_eV": -1.94, "charge_correction_in_that_eV": 0.5, "film's_bonds_changed": "none", "neighbours_Å": "O 2.82, O 2.83, O 2.86, O 2.86, O 3.10, O 3.29", "guest's_Bader_charge_e": 0.91, "cell's_moment_μB": 0, "atoms_within_3.6_Å_of_the_guest_xyz": "O 2.16 -0.50 1.74; O 1.11 -2.55 0.51; O -2.04 -1.70 1.07; O -0.78 -0.56 -2.70; H -0.89 2.89 0.06; O 1.46 1.97 1.91; H -2.59 1.38 -1.08; O 1.79 -0.48 -2.72; Si 2.73 1.02 1.63; O 3.12 1.28 0.07; Si 2.47 -2.02 1.22; H -1.51 2.64 1.71; O -2.73 -1.63 -1.45; Si -2.39 -2.63 -0.24; C -0.89 3.29 1.08; Si -2.42 -0.54 -2.61"}, "cell 3": {"from_its_crystal_eV": -1.9, "charge_correction_in_that_eV": 0.53, "film's_bonds_changed": "none", "neighbours_Å": "O 2.74, O 2.78, O 2.87, H 2.89, O 2.93, O 3.24", "guest's_Bader_charge_e": 0.91, "cell's_moment_μB": 0, "atoms_within_3.6_Å_of_the_guest_xyz": "O 0.77 2.61 -0.35; O -1.91 -0.74 1.89; O 2.22 0.90 -1.58; H -2.51 -0.26 -1.42; O 0.51 -0.35 2.86; H -1.37 0.55 -2.54; H -1.26 -2.20 -1.66; H 0.50 -2.53 -1.64; O -1.83 2.65 -0.31; C -2.39 0.54 -2.16; Si -0.78 -1.36 2.90; Si 2.26 2.38 -0.92; C -0.47 -2.83 -2.05; O -0.26 -2.76 2.28"}}}}, "charges_with_no_value": {"0": "In r²SCAN an electron lies in the film, away from the guest, in most or all of the cells."}, "run_times": ["the guest's starting places, by geometry alone, 3 runs: 13 to 20 s each on 4 vCPUs (AMD EPYC).", "relaxations with a learned potential, and not DFT, 12 runs (126 atoms): 6 to 42 s each on one shared H100.", "relaxations at each charge, in r²SCAN at the searches' cutoff, in our DFT code, 3 runs (126 atoms): 340 to 766 s each on 8 vCPUs (AMD EPYC).", "single points in r²SCAN, then r²SCAN+rVV10, then PBEsol, with the search for lower states, in our DFT code, 6 runs (125 to 126 atoms): 50 to 205 s each on 8 vCPUs (AMD EPYC, Intel Xeon).", "single points in HSE06, then DD-PBE0, with the search for lower states, in our DFT code, 5 runs (125 to 126 atoms): 14 to 23 s each on one H200.", "single points in HSE06, then DD-PBE0, with the search for lower states, in our DFT code (126 atoms): 21 s on one H100.", "relaxations of the film with the guest taken out, in r²SCAN at the searches' cutoff, in our DFT code, 3 runs (125 atoms): 32 to 38 s each on 4 vCPUs (AMD EPYC).", "the free atom in r²SCAN, in our DFT code (1 atoms): 40 s on 8 vCPUs (AMD EPYC).", "the free atom in r²SCAN+rVV10, in our DFT code (1 atoms): 37 s on 8 vCPUs (AMD EPYC).", "the free atom in PBEsol, in our DFT code (1 atoms): 19 s on 8 vCPUs (AMD EPYC).", "the free atom in HSE06, in our DFT code (1 atoms): 25 s on 8 vCPUs (AMD EPYC).", "the free atom in DD-PBE0, in our DFT code (1 atoms): 44 s on 8 vCPUs (AMD EPYC).", "the guest's own crystal, relaxed in r²SCAN, in our DFT code (1 atoms): 12 s on 8 vCPUs (AMD EPYC).", "the guest's own crystal, relaxed in r²SCAN+rVV10, in our DFT code (1 atoms): 15 s on 8 vCPUs (AMD EPYC).", "the guest's own crystal, relaxed in PBEsol, in our DFT code (1 atoms): 11 s on 8 vCPUs (AMD EPYC)."]}